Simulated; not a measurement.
{"formula": "K4La3InO8", "space_group": "R-3m", "property": "relaxed structure and formation energy", "method": {"name": "r²SCAN", "program": "dft", "known_error": "On oxides and halides in our tests, it missed measured formation enthalpies by 0.07 eV per atom and volumes by 1% on average. Its competing phases and elements may have used any of our builds. Put on one zero, their energies agreed within 0.13 meV per atom in nine of ten, but about one magnetic run in fifty ended in another state."}, "notes": ["A learned potential took the relaxation's first steps, and DFT finished it. No distortion of lower symmetry was looked for, except any that an order of spins or orbitals brings, so the crystal may be unstable against one.", "The hull is built from a list of measured and predicted phases of these elements, in the same method. Most of those were relaxed by a learned potential and then loosely by DFT, which in a few left the potential's cell as it was.", "A label such as K1 counts that element's sites, in the structure's order.", "The formation energy is relative to bcc K, double hcp La, tetragonal In and O₂ molecules.", "Our list of phases has no other structure of this formula, so none was compared.", "The gap in r²SCAN is typically 20 to 30% too narrow, by our tests."], "caution": "Some of these results are doubtful; see the notes after them.", "structure": {"cell": {"a": 7.229, "c": 18.65}, "sites": [["K", "3a", 0, 0, 0], ["K", "9e", 0.5, 0, 0], ["La", "9d", 0.5, 0, 0.5], ["In", "3b", 0, 0, 0.5], ["O", "6c", 0, 0, 0.2312], ["O", "18h", 0.158, 0.842, 0.5643]], "relaxed_in": "r²SCAN", "before_relaxation": {"source": "a calculated one from the Alexandria database", "space_group": "R-3m", "cell": {"a": 7.276, "c": 18.874}, "sites": [["K", "3a", 0, 0, 0], ["K", "9e", 0.5, 0, 0], ["La", "9d", 0.5, 0, 0.5], ["In", "3b", 0, 0, 0.5], ["O", "6c", 0, 0, 0.2299], ["O", "18h", 0.1597, 0.8403, 0.5641]]}}, "values": {"formation_energy_eV_per_atom": -2.544, "energy_above_hull_meV_per_atom": 59, "cohesive_energy_eV_per_atom": 5.06, "band_gap_eV": 2.79, "density_g_per_cm3": 4.82, "volume_Å3_per_atom": 17.59, "magnetic_order": "none", "dimensions_of_bonding": 3, "is_polar": false, "nearest_neighbours_Å": {"In–O": 2.31, "La–O": 2.41, "K–O": 2.79}, "neighbours": {"K1": "6 O at 2.91 Å [KO₆ octahedron, angles 82 to 98°]", "K2": "6 O (4 at 2.79 and 2 at 2.83 Å) [KO₆ octahedron, angles 76 to 104°]", "La": "6 O (2 at 2.41 and 4 at 2.46 Å) [LaO₆ octahedron, angles 79 to 101°]", "In": "6 O at 2.31 Å [InO₆ octahedron, angles 84 to 96°]", "O1": "3 La at 2.41 Å and 3 K at 2.83 Å", "O2": "1 In at 2.31 Å, 2 La at 2.46 Å and 3 K (2 at 2.79 and 1 at 2.91 Å)"}, "shortest_distances_of_other_pairs_Å": {"K–K": 3.61, "La–La": 3.61, "La–In": 3.61, "K–La": 3.74, "K–In": 3.74}, "lowest_mixture_of_other_formulas": [{"formula": "KLaO2", "space_group": "R-3m", "share_of_atoms": 0.75, "formation_energy_eV_per_atom": -2.865, "structure_is_from": "the Materials Project"}, {"formula": "KInO2", "space_group": "R-3m", "share_of_atoms": 0.25, "formation_energy_eV_per_atom": -1.816, "structure_is_from": "the Materials Project"}], "energy_above_that_mixture_meV_per_atom": 59}, "notes_on_the_results": {"notes": ["Through its 6 O, La shares edges with 4 La and 2 In. Through its 6 O, In shares edges with 6 La. That count leaves out K.", "No moments survive from a start with parallel spins.", "Whether the band gap is direct is left open, since the calculated cell is nearly 4 copies of a smaller one, whose bands it folds together."]}, "run_times": {"relaxation_and_ground_state": ["The learned potential PET-MAD, first guess at the structure, which DFT may not use (16 atoms): 8 s on 4 vCPUs (AMD EPYC).", "r²SCAN single point, 2 runs (16 atoms): 16 s (5×5×5 k-mesh) and 18 s (50 k-points, spin-polarised) on 4 vCPUs (Intel Xeon).", "r²SCAN relaxation (16 atoms, 50 k-points, 5 steps): 18 s on 4 vCPUs (Intel Xeon).", "r²SCAN single point with band energies, 2 runs (16 atoms, 50 k-points): 19 s (bands at 3 k-points) and 20 s (bands at 32 k-points) on 4 vCPUs (Intel Xeon).", "Together these used 6.6 vCPU-minutes."]}}